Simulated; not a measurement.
{"formula": "Ba2YCu2CoO7", "space_group": "Pmmm", "property": "surface energy and work function", "of": {"face": "(0 0 1)", "terminations": ["Cu, with 2 O at 0.15 Å beneath it as cut", "Ba, with O at 0.41 Å beneath it as cut"]}, "method": {"name": "r²SCAN on a slab", "program": "dft", "known_error": "In our r²SCAN tests on four faces of Fe and Ni, work functions were 0.25 to 1.0 eV too low, and Fe's mean surface energy matched measurement; other magnets' are untested."}, "notes": ["The slab was started in the crystal's magnetic order, and no other was tried at the face.", "The surface stress is rough: in our test on one face of a metal, it went from 0.8 to 1.9 N/m with the mesh and the thickness.", "The moments are sizes, for each element's outermost atoms, however deep those lie. Each is within a sphere whose radius is about 0.4 of its atom's shortest bond, so a change in that bond at the face changes the value by that alone.", "The cut breaks 26.9 Ba–O (2.94 to 2.95 Å) and 6.7 Cu–O (2.48 Å) bonds per nm², for the two new faces together.", "The slab's two sides differ, so its energy and stress are their means, and any pair of numbers is in the order of the terminations.", "The slab's atoms weren't shaken in DFT, so any distortion that orders the orbitals at the face may have been missed. In our tests with a U on six faces whose ions have a choice of orbitals, shaking lowered two surface energies, by 12 and 23%.", "The slab is bare and stoichiometric. A learned potential (PET-OMat) chose its cut and starting positions, from which r²SCAN relaxed it, with its middle held. A reconstruction may have been missed, and no other thickness was tried.", "The remaining notes are on the crystal's structure and ground state.", "r²SCAN binds monovalent Cu in oxides too weakly against divalent Cu and the metal, by about 0.1 eV for each Cu atom in our test against measurement. So it makes Cu₂O unstable against CuO and Cu, though the real one is stable.", "A non-collinear magnetic order, of which none was calculated, may be lower.", "Without a U, r²SCAN can turn an insulating oxide or halide with moments into a metal.", "r²SCAN can give a metal moments that are too large, or that the real one lacks, and can choose the wrong order."], "caution": "Some of these results are doubtful; see the notes after them.", "values": {"mean_surface_energy_J_per_m2": 0.93, "work_function_eV": [5.59, 0.98], "mean_tensile_surface_stress_averaged_over_directions_N_per_m": 1.1, "outer_atoms_move_out_from_slab_middle_A": [{"Cu": 0.1}, {"Ba": -0.33}], "moment_within_spheres_of_topmost_atoms_μB": [{"Co": 1.85}, {"Co": 1.85}], "their_moment_within_spheres_in_the_crystal_μB": [{"Co": 2.01}, {"Co": 2.01}]}, "structure": {"cell": {"a": 3.843, "b": 3.868, "c": 11.679}, "sites": [["Ba", "2q", 0, 0, 0.3132], ["Y", "1a", 0, 0, 0], ["Cu", "2t", 0.5, 0.5, 0.1358], ["Co", "1h", 0.5, 0.5, 0.5], ["O", "1d", 0.5, 0, 0.5], ["O", "2r", 0, 0.5, 0.1227], ["O", "2s", 0.5, 0, 0.1224], ["O", "2t", 0.5, 0.5, 0.3483]], "relaxed_in": "r²SCAN", "starting_structure": "a calculated one from the Materials Project", "slab": {"atoms": 26, "thickness_A": 11.7, "surface_cell": {"a": 3.87, "b": 7.69, "gamma": 90.0}}}, "ground_state": {"method": "r²SCAN", "program": "dft", "energy_above_hull_meV_per_atom": 32, "magnetic_order": "antiferromagnetic"}, "notes_on_the_results": {"notes": ["A work function as low as this is doubtful, and the real one is probably higher.", "In r²SCAN+U (U = 2.3 eV on Co) the crystal has a gap of 0.09 eV. Here it's relaxed and cut without the U, which our slabs keep only for closed shells, or for magnets with a clear gap. The slab's d or f electrons may still have settled in other orbitals than the crystal's, which isn't checked directly."]}, "run_times": {"this_property": ["The learned potential PET-OMat, first guess at the structure, which DFT may not use (26 atoms): 8 s on 4 vCPUs (AMD EPYC).", "The learned potential PET-OMat, screening and relaxations of candidate slabs, 4 runs: from 90 s (at most 96 atoms, 1 face) to 6.5 min (at most 142 atoms, 6 faces) on 16 vCPUs (AMD EPYC), summing to 13 min.", "r²SCAN relaxation in a fixed cell, 5 runs (spin-polarised, cell with vacuum): from 3.1 min (26 atoms, 50 k-points, 5 steps) to 17 min (78 atoms, 15 k-points, 6 steps) on 16 vCPUs (Intel Xeon), summing to 50 min.", "r²SCAN single point, 9 runs (spin-polarised): from 3.1 min (26 atoms, 672 k-points) to 24 min (78 atoms, 40 k-points, cell with vacuum) on 16 vCPUs, summing to 1.8 h.", "r²SCAN single point with band energies (78 atoms, 40 k-points, bands at 17 k-points, spin-polarised, cell with vacuum): 17 min on 16 vCPUs (Intel Xeon).", "Together these used 50 vCPU-hours.", "These runs were for 5 cuts of its faces together."]}}